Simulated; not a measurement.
{"formula": "CaCr2O7", "space_group": "P2_1", "property": "orbital make-up of the electronic states", "method": {"name": "r²SCAN, with Löwdin's projections of the states", "program": "our DFT code", "known_error": "In our tests on 61 crystals, our DFT code and VASP agreed within 0.05 eV on a centre and 1 point on a share nine times in ten, but another choice of orbitals often changes a share by 10 to 60% of itself, and typically moves a centre by 0.1 eV, or by 0.3 for an early metal's d and 0.7 for a metal's p."}, "notes": ["Our DFT code projects the states on free atoms' orbitals, made orthogonal by Löwdin's method, and our own script averages over energy, so counts and shares are approximate.", "A shell's centre is the mean energy of the middle 80% of its filled states, over all its element's atoms, and its marks are the means around their 10% and 90% points. Its count includes its share of the bonds, so a formally empty shell has one too.", "What a shell has below the lowest energy that is counted, as in the 2s bands of N, O and F, is left out, so its count can be short.", "Energies are from the valence-band top, and states are counted down to −12 eV. A shell may have gaps between its marks, so its centre is a mean and needn't be a level. Weight in a distant band can pull a mark far out, and the centre too.", "The shares of the highest filled and the lowest empty state are means over any states that are degenerate with them. Those within 0.3 eV can differ, since a flatter band nearby can outweigh that state.", "The rest of the states lies in shells that aren't named, such as most elements' outer s, or in no orbital, as between the atoms. Most metals' empty p shells aren't projected on, so their neighbours' counts and shares take in part of that weight.", "The empty d shell of Ca is projected on for the shares, and not for the counts.", "The d shell of Ca is wide enough to take in part of the neighbours' states, so its weight in the filled states can be too high.", "The remaining notes are on the crystal's structure and ground state.", "In a chromate or an alkali metal's vanadate, the gap in r²SCAN can be too wide, as four were by 15 to 23% in our tests."], "caution": "The crystal's structure or ground state is in some doubt; see the notes after the results.", "structure": {"cell": {"a": 7.214, "b": 7.249, "c": 6.744, "beta": 104.86}, "sites": [["Ca", "2a", 0.0325, 0, 0.1294], ["Cr", "2a", 0.0872, 0.502, 0.3526], ["Cr", "2a", 0.4291, 0.587, 0.7512], ["O", "2a", 0.0364, 0.6785, 0.1978], ["O", "2a", 0.0466, 0.9976, 0.492], ["O", "2a", 0.2919, 0.5148, 0.8904], ["O", "2a", 0.052, 0.3227, 0.2019], ["O", "2a", 0.32, 0.51, 0.4936], ["O", "2a", 0.435, 0.8035, 0.7506], ["O", "2a", 0.3572, 1.0007, 0.1752]], "relaxed_in": "r²SCAN", "starting_structure": "a calculated one from the Materials Project"}, "values": {"filled_shells": {"Cr 3d": {"electrons_per_atom": 3.9, "centre_eV": -3.71, "lower_mark_eV": -4.7, "upper_mark_eV": -2.7}, "O 2p": {"electrons_per_atom": 4.7, "centre_eV": -2.19, "lower_mark_eV": -4.2, "upper_mark_eV": -0.5}}, "shares_within_0.3_eV_of_the_valence_band_top_percent": {"O 2p": 98, "Ca 3d": 1, "the rest": 1}, "shares_within_0.3_eV_of_the_conduction_band_bottom_percent": {"Cr 3d": 55, "O 2p": 39, "Ca 3d": 2, "the rest": 5}, "shares_of_the_highest_filled_state_percent": {"O 2p": 98, "Ca 3d": 1, "Cr 3d": 1, "the rest": 1}, "shares_of_the_lowest_empty_state_percent": {"Cr 3d": 54, "O 2p": 36, "Ca 3d": 5, "the rest": 4}}, "ground_state": {"method": "r²SCAN", "program": "our DFT code", "energy_above_hull_meV_per_atom": 41, "magnetic_order": "none"}, "notes_on_the_results": {"notes": ["The remaining notes are on the crystal's structure and ground state.", "The crystal's relaxation moved far from the starting structure."]}, "run_times": {"this_property": ["Our DFT code, r²SCAN single point with density of states, 2 runs (20 atoms, 4×4×4 k-mesh, 576-point k-mesh for the density of states): 71 s to 3.0 min each on 16 vCPUs.", "Of these, the runs added for the analysis of the shells (methods run: r²SCAN) used 19 vCPU-minutes.", "Of these, the runs added for the analysis of the band edges (methods run: r²SCAN) used 48 vCPU-minutes.", "A calculation may also rest on runs that weren't added for it."]}}